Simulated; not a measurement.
{"material": "amorphous SiO₂/largely crystalline HfO₂ with an oxide layer of 75% Po and 25% In", "family": "dipole layers between amorphous silica and largely crystalline hafnia", "design": {"dopant": "Po", "codopant": "In", "share": 25}, "added_cations_1e14_per_cm2": {"In": 1.81, "Po": 5.44}, "method": "Learned potentials made this structure. NEP89 quenched the two films, and PET-MAD relaxed them, and then, with every mass set to 25 u, melted the middle of the stack at 5000 K, held it at 3200 K for 4.5 ps, cooled it to 1400 K in 9 ps and then to 100 K, and relaxed it. r²SCAN at 500 eV (PAW, Γ point, dipole correction) then relaxed it for up to 12 steps, towards 0.12 eV/Å. Atoms tagged 0 stayed where the potentials put them, and those tagged 2 moved as one body. The undoped stacks' and crystalline oxides' values were calculated beforehand in the DFT code, with the same PAW files. A threshold shift is the vacuum step of a blank, which is the same stack with a layer of HfO₂, less this stack's.", "check_against_measurements": "This method missed its check: for six elements, differences between mean shifts were 0.32 V off, where 0.25 was allowed and predicting no change gives 0.44. That supports a large change's direction, and not its size. The other quantities are unchecked. No measured shift was compared for In. No measured shift was compared for Po.", "limits": "There is no silicon channel, gate metal or fixed charge, and the layer was put at the interface by hand. The potentials have no explicit long-range electrostatics. PET-MAD's energies favour large dipoles more than r²SCAN's do, so it probably exaggerates differences between layers. The slab's free faces can set its gap. The melt's height is fixed by an assumed volume for each oxide, which the added thickness mostly repeats.", "note": "This is one small glass. Its step scatters from glass to glass by 0.6 to 1.2 V, depending on the layer, so only the mean of many is a prediction. A state's shares are as the DFT code divides it among the atoms, and another division would give other shares.", "zero_of_the_shifts": "The blank only adds HfO₂ to HfO₂, which should shift nothing, yet its vacuum step lies 0.26 ± 0.05 V from that of the stack with no layer, for an unknown cause. So the zero of these shifts is unsure by about that much, and those from the blank were mostly more negative than the measured ones.", "threshold_shift_of_all_cells_V": {"mean": -0.716, "standard_error": 0.068, "cells": 125, "mean_from_the_stack_with_no_layer": -0.455}, "r2SCAN": {"vacuum_step_hafnia_less_silica_eV": -0.188, "slab_gap_eV": 2.284, "highest_filled_state_shares": {"O": 0.95, "Si": 0.0, "Hf": 0.05, "Po": 0.0, "In": 0.0}, "lowest_empty_state_shares": {"O": 0.47, "Si": 0.0, "Hf": 0.06, "Po": 0.47, "In": 0.0}, "threshold_shift_V": -0.867, "largest_force_left_eV_per_angstrom": 0.157, "dopants": {"In": {"effective_coordination_number": 4.94, "oxygen_bond_angstrom": 2.121, "share_of_its_oxygens_on_Si": 0.0, "share_of_its_oxygens_on_Hf": 1.0}, "Po": {"effective_coordination_number": 3.23, "oxygen_bond_angstrom": 2.062, "share_of_its_oxygens_on_Si": 0.12, "share_of_its_oxygens_on_Hf": 0.81}}, "Si_O_Si_bridges": 44, "oxygens_on_one_Si": 8, "O_O_bonds": 0}, "structure_from_the_learned_potentials": {"cell_angstrom": [10.5, 10.5, 29.0], "elements": "O Si O O O Si Si Si Si O O Si O O Si O O Si O O O Si O O O O O Si Si Si O O O O O Si O Si O Si O O O Si Si O O O Si Si O O Si O Si O O O O O O Si O O Si O O O O O O Si Hf O O Hf O Hf O Hf O O Hf O Hf O O O O O Hf Hf Hf O O Hf O O O Hf O Hf O Hf O O O O Hf Hf Hf Hf O Hf O O O Hf O O O O O Hf O Hf O O O O Hf O O O O Hf O O O O O Hf O O O Po O O O O O Po Po O O In O O In Po O O Po O Po O O", "tags": "00010110100001111010110111100011010001011100000110011110100001100101011122221121112222111111222122112222111122111222211221212211111221112122221111111111111111111111111", "positions_angstrom": [[9.705, 2.914, 5.101], [5.353, 4.503, 6.512], [2.316, 9.972, 5.626], [6.359, 3.731, 10.405], [0.91, 6.389, 7.442], [10.457, 6.649, 10.865], [6.66, 0.66, 12.271], [0.956, 6.766, 5.842], [3.201, 7.098, 12.551], [6.154, 0.969, 7.708], [7.594, 1.298, 5.539], [10.492, 2.656, 8.252], [0.578, 3.699, 7.156], [7.587, 8.946, 9.576], [5.121, 2.731, 10.767], [2.538, 5.751, 11.924], [2.05, 10.039, 9.998], [9.18, 1.547, 5.878], [4.746, 10.028, 9.981], [6.654, 5.392, 6.133], [1.568, 3.292, 11.304], [3.386, 9.756, 10.879], [1.204, 1.643, 8.629], [0.598, 10.14, 12.642], [0.156, 7.564, 12.166], [5.559, 1.837, 12.024], [10.302, 5.126, 11.382], [7.882, 5.614, 7.138], [3.874, 9.891, 6.162], [2.011, 6.292, 8.627], [7.365, 6.811, 13.443], [6.46, 6.354, 9.781], [5.508, 2.968, 5.995], [6.797, 10.283, 17.846], [10.183, 0.298, 5.528], [0.75, 9.684, 6.091], [4.953, 0.424, 5.46], [7.721, 7.354, 9.374], [9.308, 1.839, 7.476], [2.628, 4.468, 10.941], [9.896, 10.452, 9.788], [4.028, 3.782, 11.291], [0.666, 5.363, 5.019], [6.073, 1.426, 6.142], [3.725, 6.947, 6.325], [9.153, 5.271, 6.294], [5.13, 4.514, 8.133], [2.435, 4.892, 9.375], [10.444, 3.524, 11.206], [10.303, 4.247, 5.835], [4.221, 5.457, 5.867], [9.953, 3.213, 9.676], [0.868, 0.084, 9.065], [8.781, 9.272, 11.891], [6.342, 4.808, 9.217], [3.804, 10.355, 7.727], [9.839, 2.656, 12.409], [2.442, 7.147, 5.389], [4.506, 8.368, 6.088], [0.769, 9.697, 7.725], [0.193, 8.203, 5.626], [8.497, 9.978, 10.464], [7.474, 0.673, 10.838], [7.91, 7.113, 7.789], [4.909, 0.551, 8.676], [3.383, 8.221, 11.384], [7.689, 4.542, 8.359], [4.582, 1.961, 9.451], [3.37, 6.848, 7.921], [3.313, 0.259, 12.172], [9.054, 6.926, 10.139], [10.056, 8.912, 12.817], [0.903, 6.67, 23.542], [0.895, 2.667, 21.974], [0.903, 5.193, 22.158], [4.401, 1.416, 23.554], [6.653, 3.71, 17.951], [5.93, 8.2, 13.885], [2.653, 5.519, 23.974], [8.994, 2.216, 14.26], [2.508, 6.087, 16.432], [7.149, 7.623, 18.077], [6.151, 4.079, 22.448], [6.153, 0.267, 23.981], [0.9, 1.412, 23.554], [7.899, 10.446, 22.16], [8.19, 1.777, 16.148], [8.423, 4.125, 14.404], [4.463, 8.269, 15.446], [3.031, 1.579, 19.639], [6.498, 1.757, 17.358], [4.401, 3.337, 19.604], [7.902, 6.668, 23.545], [4.398, 7.916, 21.967], [0.901, 10.448, 22.153], [2.444, 8.097, 15.68], [2.65, 2.709, 23.929], [7.896, 2.669, 21.969], [4.425, 0.348, 17.34], [7.274, 5.68, 17.558], [6.154, 7.959, 23.922], [7.901, 1.417, 23.553], [4.402, 10.444, 22.166], [2.651, 4.077, 22.453], [2.898, 2.377, 15.13], [0.465, 2.953, 17.887], [0.519, 0.736, 19.086], [3.658, 3.169, 17.629], [6.151, 9.33, 22.45], [9.65, 9.333, 22.439], [9.799, 1.324, 17.352], [8.964, 8.298, 16.104], [6.028, 9.578, 20.379], [4.402, 6.663, 23.549], [2.645, 7.962, 23.92], [9.644, 2.713, 23.93], [7.897, 7.918, 21.96], [0.87, 9.268, 19.166], [2.602, 9.412, 20.25], [9.652, 5.524, 23.972], [4.401, 5.192, 22.159], [8.866, 6.277, 16.488], [9.652, 7.964, 23.91], [4.403, 10.484, 19.562], [4.398, 2.665, 21.969], [2.65, 9.33, 22.445], [2.41, 10.273, 15.002], [5.565, 1.675, 19.301], [9.648, 9.11, 20.206], [0.475, 7.564, 16.264], [7.939, 3.435, 19.744], [9.653, 0.269, 23.97], [6.152, 5.517, 23.973], [8.324, 1.773, 18.675], [7.622, 1.104, 13.473], [1.092, 2.603, 19.807], [2.647, 0.267, 23.973], [6.123, 4.044, 20.432], [7.901, 5.196, 22.157], [0.904, 7.918, 21.956], [6.148, 2.71, 23.924], [9.65, 4.081, 22.453], [9.853, 3.556, 20.381], [4.688, 6.756, 13.119], [5.604, 2.624, 15.668], [3.54, 6.897, 19.797], [4.61, 5.514, 18.807], [9.646, 8.794, 14.348], [6.124, 5.494, 15.709], [7.09, 8.692, 15.45], [2.312, 7.657, 13.781], [1.849, 1.016, 13.419], [0.638, 5.861, 17.362], [0.089, 1.473, 15.281], [2.015, 9.41, 17.363], [5.649, 8.776, 17.055], [5.987, 9.743, 12.694], [1.389, 7.101, 18.873], [7.806, 9.236, 19.384], [2.536, 0.972, 16.811], [4.328, 8.402, 18.665], [2.562, 4.044, 20.265], [4.088, 3.936, 15.829], [1.175, 7.012, 9.838], [6.71, 4.97, 13.819], [9.597, 9.685, 17.449], [8.524, 5.166, 18.931]]}, "structure_after_r2SCAN": {"cell_angstrom": [10.5, 10.5, 29.0], "elements": "O Si O O O Si Si Si Si O O Si O O Si O O Si O O O Si O O O O O Si Si Si O O O O O Si O Si O Si O O O Si Si O O O Si Si O O Si O Si O O O O O O Si O O Si O O O O O O Si Hf O O Hf O Hf O Hf O O Hf O Hf O O O O O Hf Hf Hf O O Hf O O O Hf O Hf O Hf O O O O Hf Hf Hf Hf O Hf O O O Hf O O O O O Hf O Hf O O O O Hf O O O O Hf O O O O O Hf O O O Po O O O O O Po Po O O In O O In Po O O Po O Po O O", "tags": "00010110100001111010110111100011010001011100000110011110100001100101011122221121112222111111222122112222111122111222211221212211111221112122221111111111111111111111111", "positions_angstrom": [[9.705, 2.914, 5.101], [5.353, 4.503, 6.512], [2.316, 9.972, 5.626], [6.385, 3.732, 10.388], [0.91, 6.389, 7.442], [10.477, 6.688, 10.871], [6.733, 0.728, 12.264], [0.956, 6.766, 5.842], [3.285, 7.154, 12.525], [6.154, 0.969, 7.708], [7.594, 1.298, 5.539], [10.492, 2.656, 8.252], [0.578, 3.699, 7.156], [7.62, 8.956, 9.591], [5.149, 2.74, 10.763], [2.598, 5.798, 11.925], [2.096, 10.035, 9.954], [9.18, 1.547, 5.878], [4.809, 10.008, 9.943], [6.654, 5.392, 6.133], [1.633, 3.339, 11.268], [3.44, 9.772, 10.832], [1.204, 1.643, 8.629], [0.726, 10.242, 12.502], [0.216, 7.638, 12.136], [5.608, 1.883, 12.033], [10.358, 5.164, 11.402], [7.882, 5.614, 7.138], [3.874, 9.891, 6.162], [2.011, 6.292, 8.627], [7.524, 6.909, 13.159], [6.475, 6.36, 9.784], [5.508, 2.968, 5.995], [7.072, 10.719, 17.489], [10.183, 0.298, 5.528], [0.75, 9.684, 6.091], [4.953, 0.424, 5.46], [7.737, 7.362, 9.378], [9.308, 1.839, 7.476], [2.694, 4.521, 10.938], [9.919, 10.473, 9.769], [4.081, 3.817, 11.294], [0.666, 5.363, 5.019], [6.073, 1.426, 6.142], [3.725, 6.947, 6.325], [9.153, 5.271, 6.294], [5.13, 4.514, 8.133], [2.467, 4.91, 9.373], [10.518, 3.58, 11.146], [10.303, 4.247, 5.835], [4.221, 5.457, 5.867], [9.984, 3.3, 9.636], [0.891, 0.083, 9.058], [8.846, 9.347, 11.893], [6.346, 4.817, 9.212], [3.804, 10.355, 7.727], [9.944, 2.618, 12.274], [2.442, 7.147, 5.389], [4.506, 8.368, 6.088], [0.769, 9.697, 7.725], [0.193, 8.203, 5.626], [8.526, 10.009, 10.457], [7.52, 0.724, 10.815], [7.91, 7.113, 7.789], [4.909, 0.551, 8.676], [3.449, 8.238, 11.329], [7.689, 4.542, 8.359], [4.579, 1.954, 9.469], [3.37, 6.848, 7.921], [3.397, 0.32, 12.074], [9.067, 6.92, 10.143], [10.179, 9.029, 12.76], [1.26, 7.165, 23.258], [1.251, 3.162, 21.69], [1.26, 5.688, 21.874], [4.758, 1.911, 23.27], [6.958, 4.064, 17.722], [6.096, 8.219, 13.771], [3.009, 6.014, 23.69], [9.133, 2.345, 14.122], [2.667, 6.322, 16.38], [7.578, 8.1, 17.784], [6.507, 4.574, 22.164], [6.51, 0.762, 23.696], [1.256, 1.907, 23.27], [8.256, 10.941, 21.876], [8.445, 2.191, 16.027], [8.679, 4.298, 14.145], [4.629, 8.434, 15.359], [3.364, 2.019, 19.385], [6.695, 2.169, 17.066], [4.763, 3.795, 19.321], [8.258, 7.163, 23.26], [4.754, 8.411, 21.682], [1.258, 10.943, 21.868], [2.618, 8.342, 15.597], [3.006, 3.204, 23.644], [8.253, 3.164, 21.684], [4.696, 0.739, 17.073], [7.458, 6.063, 17.402], [6.51, 8.454, 23.638], [8.257, 1.912, 23.268], [4.759, 10.939, 21.881], [3.008, 4.572, 22.168], [3.118, 2.641, 14.902], [0.794, 3.326, 17.613], [0.929, 1.116, 18.797], [4.014, 3.582, 17.363], [6.507, 9.826, 22.166], [10.007, 9.828, 22.154], [10.08, 1.669, 17.188], [9.131, 8.536, 16.067], [6.408, 10.061, 20.089], [4.758, 7.158, 23.265], [3.001, 8.456, 23.635], [10.0, 3.208, 23.646], [8.253, 8.414, 21.675], [1.22, 9.606, 19.048], [2.979, 9.847, 20.017], [10.009, 6.019, 23.688], [4.757, 5.687, 21.875], [9.043, 6.514, 16.258], [10.008, 8.459, 23.625], [4.742, 10.915, 19.351], [4.754, 3.16, 21.685], [3.006, 9.825, 22.16], [2.633, 10.498, 14.848], [5.871, 2.097, 19.026], [9.97, 9.613, 19.992], [0.66, 7.882, 16.322], [8.285, 3.803, 19.512], [10.009, 0.764, 23.686], [6.508, 6.012, 23.688], [8.632, 2.071, 18.539], [7.702, 1.212, 13.448], [1.455, 3.012, 19.558], [3.003, 0.762, 23.689], [6.477, 4.488, 20.155], [8.257, 5.691, 21.873], [1.26, 8.413, 21.672], [6.505, 3.205, 23.639], [10.006, 4.576, 22.169], [10.217, 4.008, 20.077], [4.76, 6.787, 13.092], [5.846, 3.063, 15.337], [3.963, 7.316, 19.594], [5.08, 6.011, 18.556], [9.874, 8.99, 14.31], [6.336, 5.836, 15.472], [7.302, 8.876, 15.208], [2.41, 7.774, 13.737], [1.956, 1.14, 13.274], [0.856, 6.173, 17.384], [0.287, 1.649, 15.098], [2.313, 9.748, 17.226], [5.921, 9.172, 16.81], [6.062, 9.803, 12.637], [1.698, 7.472, 18.79], [8.185, 9.846, 19.058], [2.784, 1.263, 16.619], [4.688, 8.822, 18.475], [2.91, 4.52, 19.945], [4.242, 4.259, 15.523], [1.188, 7.024, 9.83], [6.931, 5.085, 13.673], [9.818, 10.06, 17.307], [8.79, 5.577, 18.704]]}, "run_times": ["melt and quench of 2 cells with the learned potential PET-MAD, 64 runs (167 atoms): 2,156 to 4,934 s each on 4 vCPUs (AMD EPYC, Intel Xeon).", "r²SCAN relaxation, 125 runs (167 atoms): 555 to 2,486 s each on 16 vCPUs (AMD EPYC, Intel Xeon).", "HSE06 single point, 4 runs (167 atoms): 668 to 1,699 s each on 16 vCPUs (AMD EPYC, Intel Xeon)."]}